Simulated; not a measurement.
{"formula": "CrNb3(PO4)6", "space_group": "R3", "property": "band gap", "method": {"name": "HSE06, without phonons or spin–orbit coupling", "program": "dft", "known_error": "In our tests on 44 magnetic insulators of 3d metals, HSE06 missed the measured gap, mostly an edge of absorption, by 0.7 eV on average, and was usually too wide."}, "notes": ["The least direct gap is taken within one spin.", "Excitations within a partly filled d shell can absorb light far below this gap.", "Coordinates of k are in the reciprocal axes of the conventional cell.", "The remaining notes are on the crystal's structure and ground state.", "r²SCAN+U can choose the wrong magnetic order, or give one to a crystal that really has none."], "caution": "The crystal's structure or ground state is in some doubt; see the notes after the results.", "structure": {"cell": {"a": 8.615, "c": 22.204}, "sites": [["Cr", "3a", 0, 0, 0.0013], ["Nb", "3a", 0, 0, 0.2176], ["Nb", "3a", 0, 0, 0.4991], ["Nb", "3a", 0, 0, 0.715], ["P", "9b", 0.0042, 0.2789, 0.1051], ["P", "9b", 0.0084, 0.7183, 0.6083], ["O", "9b", 0.0159, 0.824, 0.5513], ["O", "9b", 0.048, 0.2106, 0.7622], ["O", "9b", 0.013, 0.8199, 0.2661], ["O", "9b", 0.0558, 0.2088, 0.0518], ["O", "9b", 0.1535, 0.4739, 0.1165], ["O", "9b", 0.1609, 0.4731, 0.83], ["O", "9b", 0.1736, 0.709, 0.3286], ["O", "9b", 0.1812, 0.7209, 0.6161]], "relaxed_in": "r²SCAN+U (U = 1 eV on Cr)", "starting_structure": "a calculated one from the Materials Project"}, "values": {"band_gap_eV": 3.95, "gap_type": "indirect, but nearly direct", "valence_top_at": "zone-boundary point k = (0, 0.5, 1)", "conduction_bottom_at": "zone-boundary point k = (0, 0, 1.5)", "least_direct_gap_eV": 3.96, "least_direct_gap_at": "zone-boundary point k = (0, 0.5, 1)", "sizes_of_the_largest_moments_within_atomic_spheres_μB": {"Cr": 2.45}}, "ground_state": {"method": "r²SCAN+U", "program": "dft", "energy_above_hull_meV_per_atom": 0, "band_gap_eV": 2.69, "magnetic_order": "ferromagnetic", "kind_of_order_is_decided_in_this_method": false}, "notes_on_the_results": {"notes": ["Both edges belong to the majority spin.", "The remaining notes are on the crystal's structure and ground state.", "The magnetic order is undecided, since the lowest states are too close to rank with confidence. The spins lie 8.6 Å or more apart and hardly couple, so they would be paramagnetic at all but the lowest temperatures."]}, "run_times": {"this_property": ["HSE06 single point with band energies (34 atoms, 16 k-points, bands at 5 k-points, spin-polarised): 4.5 min on 16 vCPUs (AMD EPYC)."]}}